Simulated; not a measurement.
{"material": "amorphous La₀.₈Sr₀.₂O₁.₄ on 4H-SiC", "family": "amorphous insulators on GaN and silicon carbide", "design": {"channel": "4H-SiC", "host": "La", "guest": "Sr", "share": 0.2, "nitrogen": 0}, "what": "one cell of amorphous La₀.₈Sr₀.₂O₁.₄", "formula": "La32Sr8O56", "method": "Quenched from the melt with the learned potential PET-MAD, which also gave the vibrations, and relaxed with its cell in r²SCAN (our DFT code). The gap with vibrations is from one snapshot, so its difference from the gap at rest is noisy. A gap is at Γ. It passes over one filled level for every 20 anions, and up to as many empty ones that are spread over fewer than ten atoms. The optical permittivity is from r²SCAN in VASP.", "check_against_measurements": {"summary": "Barriers for holes were compared with 18 photoemission values from three groups, mostly of simple oxides on GaN. A change of insulator within one group's values was 0.63 eV off, against 1.03 eV for predicting no change, but among the metal oxides alone it was hardly better than predicting no change. Barriers for electrons failed the same check (1.6 eV off, no better than no change), and oxynitrides, the interface's own dipole and the other properties are unchecked.", "properties": {"barrier for holes": {"bar": "missed, with an error in a change of 0.63 eV, where 0.5 was allowed and predicting no change gives 1.03", "least_change_taken_as_resolved": "0.65 eV"}}, "failed": {"barrier for electrons": "an error in a change of 1.63 eV, against a bar of 0.50 and 1.60 for predicting no change"}}, "known_limit": "Against 12 measured cases on GaN and SiC, ten of this method's conduction edges were within about 0.8 eV, as often high as low. MgO's was about 3 eV too low, and that of an oxide of Al and Ti 1.5 eV too high. So a change in the barrier for electrons between insulators was no better than predicting none.", "caveats": ["By our own rule, a cell is partly crystallised if its cations' strongest Bragg peak is over half a perfect crystal's. Glassy ones have 0.15 to 0.4 of it, and some lie between.", "The hybrid's gaps of these glasses can miss those of real films by about 2 eV either way. Silica's is 9.9 eV against a measured 8.9 (Afanas'ev and Stesmans, 2000), and MgO's barriers on GaN are 2.3 eV for holes and 0.1 for electrons, against a measured 1.2 and 2.8 (Supardan and colleagues, 2019)."], "quench_ps": 13.8, "partly_crystallised": false, "density_g_cm3": 5.328, "optical_permittivity_zz": 3.728, "gap_ev": {"r2scan": 3.412, "hse06": 4.348, "dielectric_dependent_pbe0": 5.234, "dielectric_dependent_pbe0_with_vibrations": 4.976}, "cations": {"La": {"anions_around": 5.906, "median_bond_angstrom": 2.442}, "Sr": {"anions_around": 5.625, "median_bond_angstrom": 2.521}}, "largest_force_left_ev_angstrom": 0.154, "structure_from_learned_potential": {"lattice_angstrom": [[12.391, 0.0, 0.0], [0.0, 12.391, 0.0], [0.0, 0.0, 12.391]], "sites_fractional": [["O", 0.5974, 0.5486, 0.1734], ["La", 0.4297, 0.8973, 0.3505], ["Sr", 0.5852, 0.2716, 0.3544], ["O", 0.8646, 0.5892, 0.5835], ["La", 0.9296, 0.4484, 0.4509], ["La", 0.6081, 0.0698, 0.1569], ["O", 0.9739, 0.5692, 0.8273], ["O", 0.3888, 0.6094, 0.0404], ["O", 0.8961, 0.8285, 0.8412], ["O", 0.647, 0.2632, 0.1804], ["La", 0.2336, 0.7213, 0.8072], ["O", 0.3444, 0.2656, 0.4052], ["La", 0.6825, 0.9256, 0.4753], ["O", 0.2794, 0.5198, 0.3733], ["La", 0.0335, 0.9072, 0.9304], ["La", 0.5801, 0.5875, 0.988], ["La", 0.1746, 0.2042, 0.4884], ["O", 0.3088, 0.8063, 0.4696], ["La", 0.4266, 0.5397, 0.2405], ["O", 0.3104, 0.9468, 0.2083], ["Sr", 0.4633, 0.7558, 0.5905], ["La", 0.1204, 0.4704, 0.7127], ["O", 0.7862, 0.3386, 0.3969], ["O", 0.142, 0.3493, 0.8646], ["O", 0.1044, 0.8592, 0.7571], ["Sr", 0.3144, 0.2556, 0.7609], ["O", 0.6865, 0.4143, 0.6282], ["O", 0.5244, 0.4561, 0.3871], ["Sr", 0.8854, 0.7131, 0.4332], ["O", 0.4326, 0.3702, 0.8846], ["La", 0.8149, 0.1988, 0.9863], ["O", 0.1344, 0.6412, 0.6353], ["O", 0.1494, 0.2193, 0.2127], ["O", 0.7714, 0.5839, 0.3324], ["O", 0.0582, 0.8239, 0.4969], ["O", 0.9916, 0.0316, 0.3114], ["O", 0.6476, 0.1394, 0.9682], ["O", 0.6486, 0.9153, 0.2606], ["La", 0.8252, 0.4811, 0.7433], ["La", 0.3114, 0.7842, 0.1115], ["La", 0.2869, 0.4596, 0.9751], ["La", 0.9919, 0.1986, 0.7441], ["O", 0.3406, 0.8261, 0.718], ["O", 0.8345, 0.8806, 0.3761], ["O", 0.2179, 0.3447, 0.6098], ["La", 0.756, 0.4374, 0.1791], ["O", 0.6726, 0.7297, 0.0538], ["La", 0.9676, 0.7489, 0.6813], ["La", 0.6536, 0.5517, 0.484], ["O", 0.9385, 0.3535, 0.6231], ["O", 0.3181, 0.099, 0.6524], ["O", 0.8218, 0.0946, 0.1475], ["O", 0.4633, 0.3032, 0.6326], ["O", 0.446, 0.1402, 0.0958], ["O", 0.621, 0.7405, 0.4511], ["La", 0.1825, 0.3991, 0.2559], ["La", 0.5341, 0.2878, 0.0235], ["O", 0.0273, 0.5882, 0.3505], ["O", 0.2679, 0.0429, 0.4299], ["O", 0.2714, 0.537, 0.8041], ["La", 0.8603, 0.931, 0.2083], ["O", 0.6737, 0.4172, 0.0085], ["O", 0.8505, 0.116, 0.656], ["O", 0.1838, 0.743, 0.242], ["Sr", 0.7899, 0.9757, 0.7734], ["O", 0.3493, 0.3866, 0.1525], ["La", 0.5359, 0.448, 0.7388], ["Sr", 0.1521, 0.9231, 0.3266], ["O", 0.9081, 0.3178, 0.1108], ["Sr", 0.8363, 0.6904, 0.9594], ["O", 0.0848, 0.0937, 0.6064], ["O", 0.0512, 0.3229, 0.3847], ["O", 0.9329, 0.0745, 0.8825], ["La", 0.4485, 0.1238, 0.5249], ["O", 0.8937, 0.5524, 0.0855], ["La", 0.993, 0.4269, 0.9792], ["O", 0.5017, 0.9406, 0.5255], ["La", 0.7593, 0.2505, 0.5687], ["O", 0.1804, 0.7915, 0.9793], ["O", 0.8859, 0.3237, 0.8532], ["O", 0.8219, 0.8696, 0.6107], ["O", 0.49, 0.0879, 0.3183], ["La", 0.9664, 0.2043, 0.2513], ["La", 0.6497, 0.724, 0.2424], ["La", 0.2301, 0.9407, 0.6126], ["La", 0.328, 0.1425, 0.2327], ["O", 0.6471, 0.1293, 0.4953], ["La", 0.3729, 0.4228, 0.51], ["O", 0.1317, 0.4989, 0.0991], ["O", 0.6715, 0.5695, 0.8196], ["O", 0.488, 0.5581, 0.599], ["Sr", 0.9467, 0.9894, 0.5111], ["La", 0.1797, 0.6754, 0.4469], ["O", 0.951, 0.8115, 0.0882], ["La", 0.035, 0.652, 0.1687], ["O", 0.4562, 0.7367, 0.2431]]}, "structure_after_r2scan": {"lattice_angstrom": [[12.466, 0.548, 0.539], [0.548, 12.325, -0.281], [0.539, -0.281, 12.311]], "sites_fractional": [["O", 0.6235, 0.5707, 0.1395], ["La", 0.4185, 0.8899, 0.3295], ["Sr", 0.638, 0.2232, 0.306], ["O", 0.8607, 0.5775, 0.6046], ["La", 0.9285, 0.4343, 0.4662], ["La", 0.5984, 0.0001, 0.1161], ["O", 0.9614, 0.5653, 0.8461], ["O", 0.3738, 0.641, 0.9817], ["O", 0.8888, 0.845, 0.8453], ["O", 0.7398, 0.0819, 0.1796], ["La", 0.248, 0.7273, 0.8072], ["O", 0.3167, 0.2842, 0.3813], ["La", 0.6637, 0.9238, 0.4688], ["O", 0.3024, 0.533, 0.3655], ["La", 0.0239, 0.9289, 0.9395], ["La", 0.5535, 0.6783, 0.0084], ["La", 0.1666, 0.2207, 0.5071], ["O", 0.2933, 0.8147, 0.4619], ["La", 0.4547, 0.5285, 0.2329], ["O", 0.2933, 0.9429, 0.2047], ["Sr", 0.4543, 0.7516, 0.5605], ["La", 0.1193, 0.4795, 0.72], ["O", 0.7649, 0.3359, 0.4366], ["O", 0.1561, 0.3748, 0.8747], ["O", 0.1102, 0.8674, 0.7552], ["Sr", 0.3295, 0.2718, 0.7515], ["O", 0.6732, 0.431, 0.6632], ["O", 0.551, 0.4403, 0.3622], ["Sr", 0.855, 0.7167, 0.4745], ["O", 0.4477, 0.3592, 0.876], ["La", 0.8191, 0.1826, 0.0216], ["O", 0.139, 0.6467, 0.6421], ["O", 0.1754, 0.2477, 0.1703], ["O", 0.7977, 0.5559, 0.3483], ["O", 0.0328, 0.8248, 0.5087], ["O", 0.976, 0.0413, 0.3349], ["O", 0.6667, 0.1072, 0.957], ["O", 0.6144, 0.8923, 0.2867], ["La", 0.8123, 0.4915, 0.7659], ["La", 0.2685, 0.776, 0.1168], ["La", 0.2872, 0.4706, 0.9735], ["La", 0.9623, 0.2057, 0.7438], ["O", 0.3484, 0.8298, 0.7128], ["O", 0.8441, 0.7916, 0.3029], ["O", 0.2378, 0.3593, 0.6069], ["La", 0.7633, 0.4462, 0.194], ["O", 0.6649, 0.8084, 0.0596], ["La", 0.9798, 0.7677, 0.6881], ["La", 0.657, 0.522, 0.4871], ["O", 0.9851, 0.3618, 0.6338], ["O", 0.3031, 0.1177, 0.6404], ["O", 0.9682, 0.065, 0.0915], ["O", 0.4835, 0.2902, 0.6004], ["O", 0.4514, 0.1231, 0.0736], ["O", 0.6364, 0.722, 0.4507], ["La", 0.1906, 0.4134, 0.2674], ["La", 0.5296, 0.2656, 0.0126], ["O", 0.0457, 0.5585, 0.3698], ["O", 0.268, 0.0586, 0.4163], ["O", 0.3022, 0.5295, 0.7874], ["La", 0.878, 0.9494, 0.2108], ["O", 0.6625, 0.3079, 0.1255], ["O", 0.817, 0.1435, 0.6658], ["O", 0.1426, 0.7518, 0.2625], ["Sr", 0.7678, 0.9969, 0.7931], ["O", 0.3784, 0.4041, 0.1265], ["La", 0.5054, 0.4967, 0.7618], ["Sr", 0.1421, 0.9311, 0.3561], ["O", 0.9102, 0.319, 0.1304], ["Sr", 0.8413, 0.713, 0.9713], ["O", 0.0718, 0.0893, 0.6031], ["O", 0.0616, 0.3111, 0.377], ["O", 0.9161, 0.0817, 0.8694], ["La", 0.4358, 0.1275, 0.4917], ["O", 0.8756, 0.5663, 0.1003], ["La", 0.9953, 0.4301, 0.9909], ["O", 0.4835, 0.9399, 0.5091], ["La", 0.6861, 0.2512, 0.5882], ["O", 0.1876, 0.8244, 0.9686], ["O", 0.8745, 0.3378, 0.8815], ["O", 0.7961, 0.8848, 0.5972], ["O", 0.4882, 0.0881, 0.2944], ["La", 0.0134, 0.1949, 0.2261], ["La", 0.6856, 0.7205, 0.2525], ["La", 0.2322, 0.9539, 0.6212], ["La", 0.3253, 0.138, 0.2231], ["O", 0.6389, 0.113, 0.474], ["La", 0.3833, 0.4217, 0.4983], ["O", 0.1285, 0.5159, 0.1087], ["O", 0.6432, 0.5841, 0.8566], ["O", 0.4832, 0.559, 0.5877], ["Sr", 0.9233, 0.0115, 0.527], ["La", 0.1709, 0.677, 0.4468], ["O", 0.9529, 0.8124, 0.0823], ["La", 0.9969, 0.657, 0.207], ["O", 0.4431, 0.7286, 0.2049]]}, "run_times": ["r²SCAN and HSE06 on the channel's crystal in our DFT code (8 atoms): 8 s on 16 vCPUs (Intel Xeon).", "melt, quench and vibrations of the glass with PET-MAD, 6 runs (96 atoms): 636 to 1,810 s each on 4 vCPUs (AMD EPYC, Intel Xeon).", "r²SCAN relaxation of the glass in our DFT code, 6 runs (96 atoms): 175 to 1,143 s each on 16 vCPUs (Intel Xeon).", "levels of the glass in our DFT code, once with HSE06 and twice with dielectric-dependent PBE0, 6 runs (96 atoms): 514 to 843 s each on 16 vCPUs (Intel Xeon).", "melt and quench of the insulator on the channel with PET-MAD, 10 runs (264 atoms): 719 to 1,829 s each on 16 vCPUs (AMD EPYC, Intel Xeon).", "r²SCAN relaxation of the stack in our DFT code, 10 runs (360 atoms): 271 to 690 s each on 16 vCPUs (AMD EPYC, Intel Xeon)."]}